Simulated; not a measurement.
{"material": "amorphous SiO₂/largely crystalline HfO₂ with an oxide layer of 50% In and 50% Th", "family": "dipole layers between amorphous silica and largely crystalline hafnia", "design": {"dopant": "Th", "codopant": "In", "share": 50}, "added_cations_1e14_per_cm2": {"In": 3.63, "Th": 3.63}, "method": "Learned potentials made this structure. NEP89 quenched the two films, and PET-MAD relaxed them, and then, with every mass set to 25 u, melted the middle of the stack at 5000 K, held it at 3200 K for 4.5 ps, cooled it to 1400 K in 9 ps and then to 100 K, and relaxed it. r²SCAN at 500 eV (PAW, Γ point, dipole correction) then relaxed it for up to 12 steps, towards 0.12 eV/Å. Atoms tagged 0 stayed where the potentials put them, and those tagged 2 moved as one body. The undoped stacks' and crystalline oxides' values were calculated beforehand in the DFT code, with the same PAW files. A threshold shift is the vacuum step of a blank, which is the same stack with a layer of HfO₂, less this stack's.", "check_against_measurements": "This method missed its check: for six elements, differences between mean shifts were 0.32 V off, where 0.25 was allowed and predicting no change gives 0.44. That supports a large change's direction, and not its size. The other quantities are unchecked. No measured shift was compared for In. No measured shift was compared for Th.", "limits": "There is no silicon channel, gate metal or fixed charge, and the layer was put at the interface by hand. The potentials have no explicit long-range electrostatics. PET-MAD's energies favour large dipoles more than r²SCAN's do, so it probably exaggerates differences between layers. The slab's free faces can set its gap. The melt's height is fixed by an assumed volume for each oxide, which the added thickness mostly repeats.", "note": "This is one small glass. Its step scatters from glass to glass by 0.6 to 1.2 V, depending on the layer, so only the mean of many is a prediction. A state's shares are as the DFT code divides it among the atoms, and another division would give other shares.", "zero_of_the_shifts": "The blank only adds HfO₂ to HfO₂, which should shift nothing, yet its vacuum step lies 0.26 ± 0.05 V from that of the stack with no layer, for an unknown cause. So the zero of these shifts is unsure by about that much, and those from the blank were mostly more negative than the measured ones. This layer's mean shift is negative from the blank and positive from the stack with no layer, so the calculation doesn't show which way it moves a threshold.", "threshold_shift_of_all_cells_V": {"mean": -0.2, "standard_error": 0.065, "cells": 126, "mean_from_the_stack_with_no_layer": 0.063}, "r2SCAN": {"vacuum_step_hafnia_less_silica_eV": -0.732, "slab_gap_eV": 2.786, "highest_filled_state_shares": {"O": 0.89, "Si": 0.0, "Hf": 0.03, "Th": 0.08, "In": 0.0}, "lowest_empty_state_shares": {"O": 0.54, "Si": 0.04, "Hf": 0.03, "Th": 0.01, "In": 0.39}, "threshold_shift_V": -0.685, "largest_force_left_eV_per_angstrom": 1.219, "dopants": {"In": {"effective_coordination_number": 4.05, "oxygen_bond_angstrom": 2.072, "share_of_its_oxygens_on_Si": 0.67, "share_of_its_oxygens_on_Hf": 0.27}, "Th": {"effective_coordination_number": 6.06, "oxygen_bond_angstrom": 2.326, "share_of_its_oxygens_on_Si": 0.35, "share_of_its_oxygens_on_Hf": 0.65}}, "Si_O_Si_bridges": 38, "oxygens_on_one_Si": 19, "O_O_bonds": 0}, "structure_from_the_learned_potentials": {"cell_angstrom": [10.5, 10.5, 30.0], "elements": "O O O O O O Si O O O O O Si Si O O Si O O Si O O Si Si O O O Si O Si Si O O O O O Si O O O Si O O Si Si Si O Si Si Si Si Si O O Si Si O O O O O Si O O Si O O O O O O O Hf O Hf Hf O Hf Hf Hf O Hf O O O O O O O Hf Hf O Hf Hf O O O O Hf O O O Hf O O O O Hf O O O O O Hf O O O Hf Hf Hf O Hf O O O Hf Hf O O O O O O O O O O Hf Hf O O O Hf O O Th O O O O In O O In O O In In O Th O Th O O O Th", "tags": "1101110100001111010000111111010101100110101000101111100111111001100000012111212122221221212121112122112121121112211121111222212211221222212111221111111111111111111111", "positions_angstrom": [[8.209, 6.383, 16.664], [2.273, 8.055, 11.875], [5.738, 10.232, 6.55], [7.277, 6.857, 14.369], [2.554, 5.761, 13.12], [4.193, 0.725, 11.103], [6.43, 6.566, 7.778], [3.76, 3.441, 12.297], [1.25, 0.537, 7.663], [0.655, 1.933, 5.543], [3.642, 8.702, 6.988], [6.142, 5.999, 9.3], [5.292, 3.183, 12.794], [5.002, 6.618, 10.264], [10.063, 1.343, 9.342], [1.955, 7.881, 14.474], [0.728, 7.141, 8.179], [2.248, 1.842, 9.706], [9.621, 7.134, 5.632], [8.644, 1.46, 8.517], [10.139, 5.967, 7.937], [3.02, 0.403, 5.87], [2.941, 4.781, 11.83], [9.21, 9.978, 12.297], [10.079, 10.391, 13.652], [8.727, 3.512, 11.639], [0.896, 1.646, 15.276], [2.194, 2.151, 16.179], [0.461, 9.756, 5.437], [6.581, 9.645, 16.382], [0.999, 1.764, 8.7], [1.558, 4.451, 11.125], [2.16, 6.698, 7.527], [0.91, 7.487, 9.749], [5.246, 3.018, 16.096], [4.944, 6.432, 7.064], [1.363, 0.512, 6.047], [7.705, 2.276, 9.553], [8.1, 8.884, 12.609], [7.773, 0.113, 8.291], [3.227, 0.527, 9.817], [8.379, 9.39, 6.121], [6.303, 2.512, 11.729], [7.14, 9.61, 7.178], [4.124, 10.233, 6.928], [3.674, 7.267, 7.699], [5.887, 4.335, 13.671], [10.28, 2.947, 6.528], [2.851, 7.401, 13.233], [4.964, 1.631, 15.45], [1.288, 8.69, 10.762], [7.84, 2.277, 11.187], [3.473, 1.142, 15.908], [0.056, 8.493, 7.584], [9.87, 8.713, 6.131], [4.271, 0.396, 12.703], [10.431, 9.411, 11.316], [9.882, 7.692, 15.102], [4.094, 5.52, 10.984], [8.682, 4.138, 20.625], [8.49, 0.835, 11.702], [9.252, 5.818, 6.58], [8.962, 2.128, 7.066], [5.477, 9.931, 13.014], [8.321, 7.442, 15.467], [9.746, 4.379, 5.936], [3.961, 7.389, 9.294], [6.796, 8.162, 7.841], [7.65, 5.815, 6.986], [4.055, 0.388, 8.421], [0.745, 3.134, 7.843], [2.215, 9.787, 10.013], [5.243, 6.658, 23.032], [2.001, 9.469, 20.317], [5.308, 0.244, 19.215], [9.798, 2.619, 16.541], [5.242, 2.774, 24.506], [7.033, 8.089, 20.482], [3.492, 4.07, 24.136], [1.994, 0.086, 18.571], [1.743, 2.775, 24.508], [6.994, 9.322, 24.133], [10.493, 0.292, 22.747], [6.993, 2.821, 22.551], [7.95, 9.03, 15.748], [5.245, 8.027, 24.504], [5.242, 10.467, 24.558], [3.653, 1.335, 18.992], [3.491, 2.82, 22.551], [3.678, 2.768, 20.444], [3.493, 9.321, 24.133], [8.716, 1.541, 20.886], [6.99, 4.071, 24.136], [10.339, 2.841, 20.435], [4.975, 5.862, 17.006], [8.118, 3.136, 15.832], [3.493, 0.293, 22.744], [9.477, 2.402, 18.587], [8.741, 6.657, 23.034], [10.496, 8.071, 22.547], [0.586, 4.523, 19.764], [3.676, 4.067, 18.953], [10.493, 9.318, 24.135], [1.634, 9.534, 16.869], [3.494, 5.543, 22.746], [8.498, 9.372, 20.089], [0.073, 10.318, 19.207], [1.742, 6.657, 23.031], [6.797, 9.788, 17.985], [10.478, 7.316, 18.796], [4.864, 1.759, 13.718], [8.743, 8.026, 24.504], [8.742, 10.468, 24.563], [7.042, 3.032, 20.343], [5.36, 4.093, 20.677], [1.737, 2.0, 20.811], [10.494, 2.818, 22.554], [8.667, 0.474, 18.791], [0.074, 8.451, 20.358], [3.448, 8.047, 20.373], [5.451, 8.626, 15.93], [5.244, 1.408, 23.033], [3.494, 8.07, 22.549], [1.742, 5.216, 24.559], [5.242, 5.217, 24.56], [6.265, 8.125, 13.066], [1.743, 1.407, 23.035], [8.744, 2.776, 24.508], [1.834, 6.465, 16.524], [5.349, 9.316, 20.549], [8.739, 5.216, 24.562], [6.991, 5.543, 22.746], [3.807, 9.379, 18.425], [6.996, 8.071, 22.548], [1.742, 8.025, 24.502], [6.995, 0.295, 22.745], [1.744, 10.466, 24.561], [5.267, 5.536, 19.085], [10.492, 4.071, 24.137], [6.897, 4.317, 18.569], [5.162, 6.791, 20.884], [6.879, 6.877, 18.968], [8.745, 1.408, 23.036], [10.49, 5.543, 22.748], [5.27, 1.538, 20.924], [3.487, 7.899, 16.57], [1.73, 7.055, 20.962], [3.444, 6.781, 18.8], [2.448, 3.704, 16.006], [4.377, 7.528, 13.676], [10.449, 9.707, 15.631], [6.873, 1.544, 18.957], [8.79, 6.973, 20.93], [0.087, 3.67, 12.339], [2.816, 0.112, 13.274], [10.288, 4.495, 14.182], [1.144, 1.303, 13.144], [0.754, 6.077, 14.837], [6.13, 0.579, 15.776], [8.972, 5.643, 18.843], [1.506, 1.947, 17.66], [1.883, 4.869, 17.976], [9.317, 0.538, 16.833], [10.268, 4.493, 17.136], [5.783, 7.536, 11.294], [6.586, 4.752, 15.81]]}, "structure_after_r2SCAN": {"cell_angstrom": [10.5, 10.5, 30.0], "elements": "O O O O O O Si O O O O O Si Si O O Si O O Si O O Si Si O O O Si O Si Si O O O O O Si O O O Si O O Si Si Si O Si Si Si Si Si O O Si Si O O O O O Si O O Si O O O O O O O Hf O Hf Hf O Hf Hf Hf O Hf O O O O O O O Hf Hf O Hf Hf O O O O Hf O O O Hf O O O O Hf O O O O O Hf O O O Hf Hf Hf O Hf O O O Hf Hf O O O O O O O O O O Hf Hf O O O Hf O O Th O O O O In O O In O O In In O Th O Th O O O Th", "tags": "1101110100001111010000111111010101100110101000101111100111111001100000012111212122221221212121112122112121121112211121111222212211221222212111221111111111111111111111", "positions_angstrom": [[7.602, 6.676, 16.868], [2.189, 7.857, 11.987], [5.738, 10.232, 6.55], [7.021, 7.002, 14.449], [2.608, 5.478, 13.019], [4.224, 0.664, 11.099], [6.43, 6.566, 7.778], [3.922, 3.298, 12.08], [1.25, 0.537, 7.663], [0.655, 1.933, 5.543], [3.642, 8.702, 6.988], [6.142, 5.999, 9.3], [5.373, 3.15, 12.764], [4.966, 6.569, 10.234], [10.068, 1.308, 9.32], [1.954, 7.413, 14.577], [0.728, 7.141, 8.179], [2.236, 1.751, 9.726], [9.621, 7.134, 5.632], [8.644, 1.46, 8.517], [10.139, 5.967, 7.937], [3.02, 0.403, 5.87], [2.994, 4.562, 11.71], [9.238, 9.939, 12.388], [9.946, 10.442, 13.837], [9.003, 3.254, 11.75], [0.438, 2.606, 15.124], [1.696, 2.978, 16.173], [0.461, 9.756, 5.437], [6.136, 9.858, 16.485], [0.999, 1.764, 8.7], [1.57, 4.047, 11.151], [2.16, 6.698, 7.527], [0.87, 7.457, 9.779], [4.77, 3.263, 16.137], [4.944, 6.432, 7.064], [1.363, 0.512, 6.047], [7.778, 2.3, 9.61], [8.076, 8.878, 12.686], [7.773, 0.113, 8.291], [3.224, 0.45, 9.83], [8.379, 9.39, 6.121], [6.488, 2.444, 11.886], [7.14, 9.61, 7.178], [4.124, 10.233, 6.928], [3.674, 7.267, 7.699], [5.781, 4.345, 13.659], [10.28, 2.947, 6.528], [2.834, 7.094, 13.261], [4.495, 1.917, 15.407], [1.307, 8.612, 10.855], [7.982, 2.185, 11.228], [2.828, 1.869, 15.519], [0.056, 8.493, 7.584], [9.87, 8.713, 6.131], [4.213, 0.438, 12.702], [10.498, 9.34, 11.501], [9.5, 7.854, 15.412], [4.018, 5.427, 10.824], [8.03, 4.386, 20.827], [8.504, 0.703, 11.654], [9.252, 5.818, 6.58], [8.962, 2.128, 7.066], [5.354, 9.96, 13.138], [7.912, 7.632, 15.628], [9.746, 4.379, 5.936], [3.961, 7.389, 9.294], [6.796, 8.162, 7.841], [7.65, 5.815, 6.986], [4.055, 0.388, 8.421], [0.745, 3.134, 7.843], [2.286, 9.661, 10.095], [4.652, 6.938, 23.167], [1.547, 9.765, 20.119], [4.722, 0.63, 19.183], [9.309, 3.045, 16.681], [4.652, 3.054, 24.641], [6.479, 8.462, 20.621], [2.902, 4.35, 24.271], [1.534, 0.474, 18.369], [1.152, 3.054, 24.643], [6.404, 9.601, 24.268], [9.902, 0.571, 22.882], [6.402, 3.1, 22.686], [7.57, 9.281, 15.857], [4.655, 8.306, 24.638], [4.652, 10.746, 24.693], [3.051, 1.749, 19.079], [2.9, 3.099, 22.686], [3.047, 3.091, 20.593], [2.902, 9.6, 24.268], [8.167, 1.787, 20.972], [6.4, 4.35, 24.27], [9.744, 3.156, 20.619], [4.424, 6.104, 17.172], [7.618, 3.609, 16.049], [2.902, 0.572, 22.879], [9.04, 2.726, 18.709], [8.15, 6.936, 23.168], [9.906, 8.35, 22.682], [-0.136, 4.898, 20.002], [2.911, 4.572, 19.244], [9.903, 9.598, 24.27], [1.236, 10.154, 16.459], [2.904, 5.822, 22.881], [8.034, 9.679, 20.206], [-0.425, 10.478, 18.97], [1.152, 6.936, 23.166], [6.376, 10.097, 18.078], [9.91, 7.543, 18.948], [4.751, 1.813, 13.746], [8.153, 8.305, 24.639], [8.152, 10.747, 24.698], [6.399, 3.298, 20.514], [4.738, 4.397, 20.836], [1.126, 2.293, 20.965], [9.903, 3.098, 22.688], [8.147, 0.812, 18.899], [-0.447, 8.786, 20.397], [2.933, 8.388, 20.62], [5.193, 8.678, 16.012], [4.654, 1.687, 23.168], [2.904, 8.349, 22.684], [1.152, 5.496, 24.694], [4.652, 5.496, 24.695], [6.192, 8.189, 12.998], [1.152, 1.686, 23.17], [8.154, 3.055, 24.643], [1.201, 7.243, 16.944], [4.734, 9.642, 20.475], [8.149, 5.496, 24.697], [6.401, 5.822, 22.881], [3.385, 10.036, 17.999], [6.406, 8.35, 22.683], [1.152, 8.304, 24.637], [6.405, 0.574, 22.88], [1.153, 10.745, 24.696], [4.684, 5.845, 19.26], [9.901, 4.35, 24.272], [6.282, 4.624, 18.791], [4.614, 7.115, 21.052], [6.29, 7.228, 19.13], [8.154, 1.687, 23.171], [9.9, 5.822, 22.883], [4.673, 1.837, 21.015], [3.174, 8.134, 16.599], [1.177, 7.359, 21.03], [3.045, 7.325, 18.936], [1.971, 4.543, 16.239], [4.35, 7.397, 13.646], [9.729, 9.851, 16.022], [6.33, 1.87, 19.032], [8.162, 7.268, 21.044], [-0.101, 4.517, 12.278], [2.724, 0.18, 13.168], [9.848, 5.28, 13.957], [1.214, 0.928, 14.146], [0.39, 6.144, 15.392], [5.41, 0.729, 15.922], [8.248, 5.903, 19.075], [1.053, 2.37, 17.537], [1.205, 5.72, 18.515], [8.72, 0.995, 16.85], [9.88, 4.944, 17.197], [5.722, 7.488, 11.282], [6.005, 5.102, 15.85]]}, "run_times": ["melt and quench of 2 cells with the learned potential PET-MAD, 64 runs (166 atoms): 2,127 to 7,478 s each on 4 vCPUs (AMD EPYC, Intel Xeon).", "r²SCAN relaxation, 128 runs (166 atoms): 109 to 1,569 s each on 16 vCPUs (AMD EPYC, Intel Xeon).", "HSE06 single point, 4 runs (166 atoms): 486 to 1,029 s each on 16 vCPUs (AMD EPYC, Intel Xeon)."]}